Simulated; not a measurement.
{"formula": "Sr3Sc(BO3)3", "space_group": "R-3", "property": "Bader charges", "method": {"name": "r²SCAN, with Bader's analysis of the density", "program": "our DFT code", "known_error": "In our tests on over 100 crystals, our DFT code's and VASP's mean charges of an element differed by 0.01 e in the median, and by about 0.3 e at most, in perchlorates, where our DFT code's match a calculation with all the electrons."}, "notes": ["A Bader charge is not an oxidation state: in a salt it's usually smaller, and in an alloy it also counts how the atoms share the space.", "Our own script averages the atoms' charges, and gives any maximum of the density on a bond between two like atoms of a non-metal or metalloid to those atoms.", "The remaining notes are on the crystal's structure and ground state.", "The gap in r²SCAN is typically 20 to 30% too narrow, by our tests."], "structure": {"cell": {"a": 12.121, "c": 9.193}, "sites": [["Sr", "18f", 0.0404, 0.4709, 0.3088], ["Sc", "3a", 0, 0, 0], ["Sc", "3b", 0, 0, 0.5], ["B", "18f", 0.0569, 0.1931, 0.2334], ["O", "18f", 0.0057, 0.2644, 0.1859], ["O", "18f", 0.0339, 0.8789, 0.1394], ["O", "18f", 0.0528, 0.1645, 0.3799]], "relaxed_in": "r²SCAN", "starting_structure": "a measured one from the Crystallography Open Database"}, "values": {"mean_charges_e": {"Sr": 1.65, "Sc": 2.15, "B": 2.4, "O": -1.59}, "mean_basin_volumes_Å3": {"Sr": 16.3, "Sc": 8.3, "B": 1.5, "O": 14.8}}, "ground_state": {"method": "r²SCAN", "program": "our DFT code", "energy_above_hull_meV_per_atom": 0, "magnetic_order": "none"}, "run_times": {"this_property": ["Our DFT code, r²SCAN single point with Bader charges (32 atoms, 100 k-points): 28 s on 16 vCPUs (Intel Xeon)."]}}